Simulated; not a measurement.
{"material": "amorphous Si₆₇P₂₀Zr₁₃ oxide", "nominal_atomic_percent": {"O": 67.74, "P": 6.45, "Si": 21.61, "Zr": 4.19}, "how_its_cells_were_made": "The learned potential PET-MAD-S 1.6 cooled 6 melts of about 99 atoms (starting temperature 4000 to 4500 K) at 88 to 99 K/ps, with its pressure corrected to DFT's, to 45% of their starting temperature, and then to 300 K in a few ps. VASP, in r²SCAN+rVV10 without spin, then relaxed each glass's atoms and volume at 0 K. Springs kept the hot anions from pairing. So fast a quench leaves more disorder than a real glass has, and the composition may really crystallise or unmix.", "cell": "Number 2 of 6. One cell's values scatter about the glass's.", "atoms_in_the_cell": {"O": 67, "P": 6, "Si": 21, "Zr": 5}, "structure": {"method": "A learned potential's quench, last relaxed in r²SCAN+rVV10 by our DFT code.", "cubic_cell_side_angstrom": 11.435, "positions_angstrom": {"O": [[7.19, 8.46, 4.94], [9.68, 4.23, 3.32], [7.65, 8.49, 1.51], [5.43, 2.43, 3.7], [10.37, 8.43, 9.56], [4.19, 0.0, 7.89], [8.31, 11.03, 1.94], [4.09, 5.14, 7.28], [8.58, 6.76, 10.49], [1.26, 0.99, 3.76], [0.48, 5.7, 0.59], [10.23, 0.46, 3.28], [10.87, 2.56, 1.52], [11.23, 3.66, 10.67], [1.21, 10.14, 9.67], [3.26, 0.8, 5.61], [10.05, 9.54, 0.81], [4.95, 7.02, 10.82], [2.76, 7.3, 7.25], [8.73, 3.88, 0.81], [1.4, 9.41, 6.96], [4.97, 7.17, 5.75], [1.57, 7.6, 4.92], [1.89, 5.0, 10.0], [4.98, 8.67, 3.58], [9.27, 6.56, 7.89], [6.5, 8.63, 9.97], [10.95, 5.86, 9.72], [9.29, 9.14, 3.45], [8.45, 2.04, 2.56], [5.62, 3.34, 8.47], [8.67, 10.76, 9.77], [7.76, 4.13, 9.81], [6.3, 2.9, 11.19], [2.56, 9.25, 3.29], [10.73, 0.9, 10.83], [6.72, 5.43, 0.69], [4.28, 11.03, 3.27], [10.84, 10.66, 8.06], [1.72, 11.1, 0.96], [1.67, 0.51, 7.75], [5.16, 9.76, 6.04], [3.45, 0.33, 10.87], [6.66, 10.52, 8.11], [0.14, 7.05, 6.95], [3.27, 3.38, 4.25], [7.9, 0.38, 4.27], [0.37, 7.81, 2.43], [2.44, 6.71, 2.36], [3.33, 2.57, 7.52], [7.25, 1.47, 9.14], [9.47, 7.22, 5.28], [8.75, 0.47, 7.31], [5.25, 5.03, 3.82], [4.0, 9.08, 9.64], [8.38, 3.2, 5.4], [5.29, 3.44, 5.84], [10.97, 0.17, 5.71], [1.59, 2.02, 11.41], [3.27, 1.58, 1.67], [9.28, 9.65, 6.06], [10.31, 4.93, 5.92], [10.89, 2.59, 4.85], [5.17, 7.34, 8.3], [4.11, 9.39, 1.33], [6.07, 0.82, 6.33], [1.7, 8.07, 0.13]], "P": [[4.74, 3.76, 4.29], [5.12, 8.04, 9.7], [0.54, 5.05, 10.54], [2.54, 0.91, 0.51], [4.01, 9.62, 2.82], [8.73, 0.58, 3.01]], "Si": [[8.89, 9.42, 1.9], [11.4, 2.21, 11.43], [5.6, 8.51, 5.11], [7.84, 0.07, 8.64], [11.27, 1.09, 4.43], [1.04, 10.51, 8.1], [8.8, 8.63, 4.91], [9.93, 10.96, 6.74], [5.5, 10.94, 7.09], [1.45, 7.85, 6.52], [4.54, 3.62, 7.34], [1.23, 7.0, 1.23], [1.73, 7.82, 3.36], [3.11, 0.99, 7.19], [9.51, 3.26, 2.03], [10.13, 6.43, 6.53], [7.37, 4.16, 11.43], [9.81, 3.79, 4.91], [6.69, 2.89, 9.59], [9.76, 6.96, 9.42], [4.24, 6.73, 7.12]], "Zr": [[3.19, 1.33, 3.71], [6.89, 1.98, 5.09], [2.73, 9.71, 11.11], [7.0, 7.29, 0.08], [10.45, 10.27, 10.41]]}}, "density": {"method": "The volume that VASP's r²SCAN+rVV10 gave after the learned potential's quench.", "known_error": "It was 4% from the measured density (root mean square) in 45 oxide glasses and dense films.", "g_per_cm3": 2.56}, "thermal_conductivity": {"method": "Calculated by the harmonic theory of Allen and Feldman, in r²SCAN+rVV10 without spin, by our plane-wave PAW DFT code. That relaxed the cell's atoms again at its volume, to 0.003 eV/Å, and found its force constants by perturbation theory, at 500 eV and Γ. They were interpolated to 4×4×4 wavevectors, with the long-ranged forces of the Born charges. A mode's diffusivity sums its couplings to the others by the heat flux, and we gave that sum's delta function a Gaussian's standard deviation of 1.5 meV, which is four spacings of the lower half of the modes. The modes have Bose–Einstein statistics, and the structure is frozen at every temperature. Anharmonicity, the long free paths of sound waves, any electrons' heat and a film's interfaces are left out.", "known_error": "It usually reads low, and it failed its check on films. For about 55 bulk oxide glasses at room temperature, it gave a median 0.8 of the measured value, and 0.65 to 1.1 for eight in ten. About a quarter of those were measured as diffusivities, which we multiplied by our own heat capacities. For 19 oxide and nitride films the median was 0.8 too, but that range was 0.5 to 1.6, and it predicted the changes between one laboratory's films no better than assuming none. In–Zn and In–Ga–Zn oxides read 0.45 to 0.75, and no oxide of Hf or Zr could be checked. Other temperatures are nearly unchecked, and the cold values can be much lower still, as Si₃N₄'s was at 100 K.", "cautions": ["Some of these results are doubtful; see the notes after them."], "at_300_k_w_per_m_k": 0.722, "along_x_y_and_z_at_300_k_w_per_m_k": [0.724, 0.752, 0.689], "by_temperature_w_per_m_k": {"100 K": 0.398, "150 K": 0.526, "200 K": 0.613, "250 K": 0.675, "300 K": 0.722, "400 K": 0.787, "500 K": 0.829, "600 K": 0.856}, "notes_on_the_results": {"cautions": ["In this cell, some interpolated modes away from Γ are imaginary, and are left out."]}}, "dielectric_response": {"method": "Perturbation theory in r²SCAN+rVV10 by our DFT code, on a shifted 2×2×2 mesh, with the ions' part from the harmonic modes at Γ. One soft mode can dominate that part in a cell.", "known_error": "These weren't themselves checked against measurements. In 356 oxide cells both constants were a median 2% above those of a method in VASP, whose static constant erred by about 25% against measured oxides. That one was 1.6 to 1.8 times too high for five of nine films with much La or Zr, and only 0.4 to 0.6 of the four highest measured constants, those of Nb₂O₅, SrTa₂O₆, LaLuO₃ and a bismuth borate.", "electronic_dielectric_constant": 2.36, "static_dielectric_constant": 5.03, "mean_born_charges_e": {"O": -1.68, "P": 3.39, "Si": 3.36, "Zr": 4.39}}, "run_times": ["r²SCAN+rVV10 relaxation, perturbation theory with a field and Allen–Feldman sums in our DFT code (99 atoms): 427 s on 16 vCPUs (AMD EPYC)."]}